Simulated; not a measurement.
{"formula": "LiGdHgPb", "space_group": "F-43m", "property": "band gap", "method": {"name": "HSE06, without phonons or spin–orbit coupling", "program": "dft", "known_error": "In our tests HSE06 closed several narrow gaps, of up to 0.3 eV, and an optical one of 0.75 eV. A zero can also be false where the real crystal has a lower symmetry."}, "notes": ["The remaining notes are on the crystal's structure and ground state.", "r²SCAN can choose the wrong magnetic order in a metal."], "structure": {"cell": {"a": 7.317}, "sites": [["Li", "4a", 0, 0, 0], ["Gd", "4b", 0.5, 0.5, 0.5], ["Hg", "4c", 0.25, 0.25, 0.25], ["Pb", "4d", 0.75, 0.75, 0.75]], "relaxed_in": "r²SCAN", "starting_structure": "a calculated one from the Alexandria database"}, "values": {"band_gap_eV": 0.0}, "ground_state": {"method": "r²SCAN", "program": "dft", "energy_above_hull_meV_per_atom": 13, "band_gap_eV": 0.0, "band_gap_with_spin_orbit_eV": 0.0, "magnetic_order": "antiferromagnetic"}, "notes_on_the_results": {"notes": ["The valence and conduction bands overlap, by at least 0.47 eV."]}, "run_times": {"this_property": ["HSE06 single point with band energies, 2 runs (16 atoms, 75 k-points, bands at 13 k-points, spin-polarised): 67 to 71 s each on 32 vCPUs (AMD EPYC).", "PBEsol+U single point, 2 runs (16 atoms, 9 k-points, spin-polarised): 15 s each on 4 vCPUs (Intel Xeon).", "PBEsol+U search for the lowest filling of the orbitals (16 atoms, 9 k-points, spin-polarised, light settings): 55 s on 4 vCPUs (Intel Xeon).", "Together these used 79 vCPU-minutes."]}}